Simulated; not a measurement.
{"formula": "MgAgZn", "space_group": "P-6m2", "property": "Bader charges", "method": {"name": "r²SCAN, with Bader's analysis of the density", "program": "our DFT code", "known_error": "In our tests on over 100 crystals, our DFT code's and VASP's mean charges of an element differed by 0.01 e in the median, and by about 0.3 e at most, in perchlorates, where our DFT code's match a calculation with all the electrons."}, "notes": ["A Bader charge is not an oxidation state: in a salt it's usually smaller, and in an alloy it also counts how the atoms share the space.", "Our own script averages the atoms' charges, and gives any maximum of the density on a bond between two like atoms of a non-metal or metalloid to those atoms.", "Electrons between the atoms, as in an electride, count as an atom's unless the density has a maximum there."], "caution": "The crystal's structure or ground state is in some doubt; see the notes after the results.", "values": {"mean_charges_e": {"Mg": 1.56, "Ag": -1.08, "Zn": -0.48}, "mean_basin_volumes_Å3": {"Mg": 6.4, "Ag": 25.3, "Zn": 20.2}}, "structure": {"cell": {"a": 4.504, "c": 2.954}, "sites": [["Mg", "1a", 0, 0, 0], ["Ag", "1d", "1/3", "2/3", 0.5], ["Zn", "1f", "2/3", "1/3", 0.5]], "relaxed_in": "r²SCAN", "starting_structure": "a calculated one from the Alexandria database"}, "ground_state": {"method": "r²SCAN", "program": "our DFT code", "energy_above_hull_meV_per_atom": 49, "magnetic_order": "none"}, "notes_on_the_results": {"notes": ["The remaining notes are on the crystal's structure and ground state.", "Another structure of this formula, one built by analogy with a form of MgCuZn, in space group Imma, lies 49 meV per atom below the crystal."]}, "run_times": {"this_property": ["Our DFT code, r²SCAN single point with Bader charges (3 atoms, 4,950 k-points): 20 s on 4 vCPUs (Intel Xeon)."]}}